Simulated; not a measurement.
{"formula": "Ba4PdSn", "space_group": "C2/c", "property": "magnetic ground state among collinear orders", "method": {"name": "r²SCAN", "program": "dft", "known_error": "On metals with no moment on V to Ni or in an f shell in our tests, it told rightly whether a magnet has a net moment or is an antiferromagnet in 4 of 7, gave moments to 7 of 18 that have no magnetic order, and made weak magnets' moments several times too large. Its competing phases and elements may have used any of our builds. Put on one zero, their energies agreed within 0.13 meV per atom in nine of ten, but about one magnetic run in fifty ended in another state."}, "notes": ["The values with spin–orbit coupling rest on a further run, with no atom moved and the spins started along c. All the others leave it out."], "caution": "Some of these results are doubtful; see the notes after them.", "structure": {"cell": {"a": 10.591, "b": 15.698, "c": 7.806, "beta": 125.04}, "sites": [["Ba", "8f", 0.1209, 0.1831, 0.0953], ["Ba", "8f", 0.2181, 0.4497, 0.2812], ["Pd", "4e", 0, 0.0047, 0.25], ["Sn", "4e", 0, 0.634, 0.25]], "relaxed_in": "r²SCAN", "starting_structure": "a calculated one from the Alexandria database"}, "values": {"magnetic_order": "ferromagnetic", "kind_of_order_is_decided_in_this_method": false, "net_moment_μB_per_formula_unit": 0.48, "magnetisation_T": 0.021, "spin_polarisation_at_fermi_level_percent": -18, "with_spin_orbit": {"net_spin_moment_μB_per_formula_unit": 0.57}, "without_it_on_the_same_k_points": {"net_spin_moment_μB_per_formula_unit": 0.59}, "list_of_orders": [{"order": "parallel spins", "energy_meV_per_magnetic_atom": 0}, {"order": "no moments", "energy_meV_per_magnetic_atom": 16.2}]}, "ground_state": {"method": "r²SCAN", "program": "dft", "energy_above_hull_meV_per_atom": 86}, "notes_on_the_results": {"notes": ["By their coarse meshes of k-points, the list's energies can be several meV off.", "The polarisation is averaged over about 0.1 eV, and is negative since it favours the minority spin.", "The magnetic order is undecided, since a rougher run with opposed spins, which are slight within the atomic spheres, ended near or below parallel spins and wasn't followed up. The values are for the lowest of the other states. The moment lies between the atoms. DFT often gives a metal weak moments that the real one lacks, so this one's may not be real.", "No state is clearly lower than this one, of those found from seven collinear starts. The list's distances and energies, per magnetic atom, are from rougher runs with fewer k-points, on the structure relaxed from parallel spins. With the two compared states relaxed and with the full k-points, the best other state lies 12.9 meV per magnetic atom higher. Most of the moment lies outside the spheres of the atoms that count as magnetic, so these energies aren't couplings between those atoms' spins. One rougher run, whose opposed spins are slight within the atomic spheres, ended 1.0 meV per magnetic atom above parallel spins, and isn't counted among the other states. So parallel spins may lead by less or not at all. The atoms that count as magnetic here are half of the Ba and all of the Sn."]}}